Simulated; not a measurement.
{"formula": "Li3PmHo2S6", "space_group": "C2/m", "property": "relaxed structure and formation energy", "method": {"name": "r²SCAN", "program": "our DFT code", "known_error": "On compounds of trivalent lanthanides with 4f in the core in our tests, it missed measured volumes by 1.5% and five formation enthalpies by 0.1 eV per atom on average. Its competing phases and elements may have used any of our builds. Put on one zero, their energies agreed within 0.13 meV per atom in nine of ten, but about one magnetic run in fifty ended in another state."}, "notes": ["A learned potential took the relaxation's first steps, and DFT finished it. No distortion of lower symmetry was looked for, except any that an order of spins or orbitals brings, so the crystal may be unstable against one.", "The hull is built from a list of measured and predicted phases of these elements, in the same method. Most of those were relaxed by a learned potential and then loosely by DFT, which in a few left the potential's cell as it was.", "The density takes Pm's mass number as 145.", "A label such as Li1 counts that element's sites, in the structure's order.", "The formation energy is relative to bcc Li, double hcp Pm, hcp Ho (taken without spin, though weak 5d moments would lower that metal by about 20 meV per atom in r²SCAN with 4f frozen) and orthorhombic S₈.", "Our list of phases has no other structure of this formula, so none was compared.", "Pm and Ho are calculated as trivalent, with their 4f electrons held in the core, so those moments and levels are left out. Their PAW files are pslibrary's, regenerated with an added f projector that was set by agreement with VASP.", "Holding 4f in the core leaves false steps in formation energy from one lanthanide to the next. The energy above the hull mostly cancels these steps. A frozen 4f shell overstates the lanthanides' contraction. In our r²SCAN tests against measured cells, insulators' volumes were typically 2% too large with Pr or Nd and 1 to 2% too small with Dy to Tm, against 0.5% too large with Y, La or Lu.", "Promethium has no stable isotope, so this crystal is radioactive.", "The gap in r²SCAN is usually too narrow, but the 4f levels that are left out, above all Pr's and Tb's, can really lie inside a wide gap, and make the real one narrower still."], "values": {"formation_energy_eV_per_atom": -2.106, "energy_above_hull_meV_per_atom": 4, "band_gap_eV": 2.29, "gap_is_direct": false, "least_direct_gap_eV": 2.75, "density_g_per_cm3": 4.6, "volume_Å3_per_atom": 20.7, "magnetic_order_without_4f_moments": "none", "dimensions_of_bonding": 3, "is_polar": false, "nearest_neighbours_Å": {"Li–S": 2.66, "Ho–S": 2.72, "Pm–S": 2.8}, "neighbours": {"Li1": "6 S (2 at 2.69 and 4 at 2.77 Å) [LiS₆ octahedron, angles 87 to 93°]", "Li2": "6 S (2 at 2.66, 2 at 2.77 and 2 at 2.81 Å) [LiS₆ octahedron]", "Pm": "6 S at 2.80 Å [PmS₆ octahedron]", "Ho": "6 S at 2.72 Å [HoS₆ octahedron]", "S1": "3 Li (1 at 2.69 and 2 at 2.81 Å), 2 Ho at 2.72 Å and 1 Pm at 2.80 Å", "S2": "3 Li (1 at 2.66 and 2 at 2.77 Å), 2 Ho at 2.72 Å and 1 Pm at 2.80 Å"}, "shortest_distances_of_other_pairs_Å": {"Li–Ho": 3.81, "Li–Pm": 3.84, "Li–Li": 3.88, "Ho–Ho": 3.93, "Pm–Ho": 3.93}, "lowest_mixture_of_other_formulas": [{"formula": "LiHoS2", "space_group": "R-3m", "share_of_atoms": 0.667, "formation_energy_eV_per_atom": -2.132, "structure_is_from": "the Materials Project"}, {"formula": "Pm2S3", "space_group": "Pnma", "share_of_atoms": 0.208, "formation_energy_eV_per_atom": -2.397, "structure_is_by_analogy": true}, {"formula": "Li2S", "space_group": "Fm-3m", "share_of_atoms": 0.125, "formation_energy_eV_per_atom": -1.511, "structure_is_from": "the Materials Project"}], "energy_above_that_mixture_meV_per_atom": 4}, "structure": {"cell": {"a": 6.81, "b": 11.802, "c": 6.581, "beta": 110.09}, "sites": [["Li", "2a", 0, 0, 0], ["Li", "4g", 0, 0.3289, 0], ["Pm", "2d", 0, 0.5, 0.5], ["Ho", "4h", 0, 0.1664, 0.5], ["S", "4i", 0.2413, 0, 0.7513], ["S", "8j", 0.246, 0.1711, 0.2501]], "relaxed_in": "r²SCAN", "before_relaxation": {"source": "a calculated one from the Alexandria database", "space_group": "C2/m", "cell": {"a": 6.824, "b": 11.824, "c": 6.587, "beta": 110.15}, "sites": [["Li", "2a", 0, 0, 0], ["Li", "4g", 0, 0.3301, 0], ["Pm", "2d", 0, 0.5, 0.5], ["Ho", "4h", 0, 0.1664, 0.5], ["S", "4i", 0.2425, 0, 0.7523], ["S", "8j", 0.2459, 0.1707, 0.2491]]}}, "notes_on_the_results": {"notes": ["Through its 6 S, each Li shares edges with 6 Li, 2 Pm and 4 Ho, and corners with 2 Pm and 4 Ho. Through its 6 S, Pm shares edges with 6 Li and 6 Ho, and corners with 6 Li. Through its 6 S, Ho shares edges with 6 Li, 3 Pm and 3 Ho, and corners with 6 Li.", "No moments survive from a start with parallel spins.", "The band gap is indirect, from a point near k = (0, 0.25, 0) to the zone-boundary point k = (0, 1, 0). The least direct gap lies at the zone-boundary point k = (0.5, 0.5, −0.5). Here k is in the reciprocal axes of the conventional cell."]}, "run_times": {"relaxation_and_ground_state": ["The learned potential PET-OMat, first guess at the structure, which DFT may not use (12 atoms): 7 s on 4 vCPUs (Intel Xeon).", "Our DFT code, r²SCAN single point, 2 runs (12 atoms): 15 s (36 k-points, spin-polarised) and 21 s (180 k-points) on 4 vCPUs (Intel Xeon).", "Our DFT code, r²SCAN relaxation (12 atoms, 36 k-points, 6 steps): 18 s on 4 vCPUs (Intel Xeon).", "Our DFT code, r²SCAN single point with band energies (12 atoms, 36 k-points, bands at 97 k-points): 5 s on 16 vCPUs (Intel Xeon).", "Our DFT code, r²SCAN single point with band energies, 3 runs (12 atoms, 36 k-points): from 15 s (bands at 44 k-points) to 17 s (bands at 17 k-points) on 4 vCPUs (Intel Xeon), summing to 49 s.", "Together these used 8.7 vCPU-minutes."]}}